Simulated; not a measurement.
{"formula": "RbEuBr3", "space_group": "I4/mcm", "property": "effective masses", "method": {"name": "r²SCAN+rVV10 without spin–orbit coupling or phonons, as the bare bands' conductivity masses, averaged over each edge's carriers at 300 K", "program": "The DFT code and BoltzTraP2 26.3.1", "known_error": "We have no test on magnets or on bands as narrow as its holes', whose masses depend strongly on the functional, and whose real carriers often hop as small polarons."}, "notes": ["A carrier's mass is the harmonic mean over directions.", "The distance to the next band is the least at one k-point, among the states within 0.1 eV of the edge.", "A density-of-states mass is that of one band with both spins which would hold as many carriers.", "Spin–orbit coupling on its heavy atoms can change the masses markedly.", "Spin–orbit coupling splits a degenerate valence top, and can make the holes' density-of-states mass lighter.", "The moments are held in their order, which a real crystal may have lost at 300 K. Another order, even of nearly the same energy, can halve or double a heavy mass.", "r²SCAN+rVV10 puts europium's filled 4f states too high, so the holes here may be theirs where a real crystal's aren't.", "The remaining notes are on the crystal's structure and ground state.", "r²SCAN can make the volume of a compound of divalent Eu 5% too small.", "r²SCAN puts europium's filled 4f states too high, so the real gap may be much wider than r²SCAN's.", "r²SCAN+rVV10 can choose the wrong magnetic order, or give one to a crystal that really has none."], "caution": "Some of these results are doubtful; see the notes after them.", "values": {"electron_mass_mₑ": 0.37, "electron_masses_by_direction_mₑ": {"in the ab plane": 0.38, "along c": 0.36}, "electron_density_of_states_mass_mₑ": 0.23, "effective_density_of_conduction_states_at_300_K_per_cm3": 2.8e+18, "conduction_bottom_at": "Γ", "distance_to_the_next_conduction_band_of_its_spin_eV": 0.44, "distance_to_the_conduction_bottom_of_the_other_spin_eV": 0.1, "hole_mass_mₑ": 19, "hole_masses_by_direction_mₑ": {"in the ab plane": 18, "along c": 25}, "hole_density_of_states_mass_mₑ": 15, "effective_density_of_valence_states_at_300_K_per_cm3": 1.5e+21, "valence_top_at": "Γ", "distance_to_the_next_valence_band_of_its_spin_eV": 0.0, "distance_to_the_valence_top_of_the_other_spin_eV": "over 3"}, "structure": {"cell": {"a": 7.978, "c": 11.872}, "sites": [["Rb", "4b", 0, 0.5, 0.25], ["Eu", "4c", 0, 0, 0], ["Br", "4a", 0, 0, 0.25], ["Br", "8h", 0.1701, 0.6701, 0]], "relaxed_in": "r²SCAN+rVV10", "starting_structure": "a calculated one, made by putting other elements into a structure from the Materials Project or the Crystallography Open Database and relaxing it with the learned potential PET-OMat"}, "ground_state": {"method": "r²SCAN+rVV10", "program": "dft", "energy_above_hull_meV_per_atom": 51, "magnetic_order": "ferromagnetic", "kind_of_order_is_decided_in_this_method": false}, "notes_on_the_results": {"notes": ["Holes, whose edge lies at Γ: 17.6 mₑ in the ab plane and 25.0 along c, with a harmonic mean of 19.5. Their density-of-states mass, that of one band with both spins which would hold as many carriers as all their valleys do, is 15.2 mₑ. Two bands of one spin meet at the edge, to within 5 meV. The other spin's edge lies about 3.80 eV lower.", "The gap of these bands, 0.96 eV, is well under HSE06's, 2.94, so their edges may be other states than the real ones, or have other shapes.", "The remaining notes are on the crystal's structure and ground state.", "Another structure of this formula, one built by analogy with a form of RbCaBr₃, in space group Pnma, lies 20 meV per atom below the crystal.", "The magnetic order is undecided, since the lowest states are too close to rank with confidence.", "The gap depends on the order: in r²SCAN+rVV10 and on the same k-points, another state, with opposed spins and no net moment, has a gap that is 0.06 eV wider."]}, "run_times": {"this_property": ["r²SCAN+rVV10 single point with band energies, 7 runs (10 atoms, 128 k-points, spin-polarised): from 7 s (bands at 24 k-points) to 80 s (bands at 320 k-points) on 16 vCPUs, summing to 3.0 min.", "BoltzTraP2, band interpolation and Boltzmann transport (10 atoms, 16 bands, 175 irreducible k-points): 7 s on 4 vCPUs (AMD EPYC).", "Together these used 48 vCPU-minutes."]}}